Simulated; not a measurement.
{"formula": "Sc2Pd9In", "space_group": "P4/mmm", "property": "electric field gradients and quadrupole couplings", "method": {"name": "r²SCAN", "program": "our DFT code", "known_error": "In our tests on 74 crystals, 83 quadrupole couplings of various elements lay typically 10% from the measured ones, and within 25% four times in five, though small ones can be far off."}, "notes": ["The gradients are for atoms at rest. Vzz is the tensor's principal value of largest size. A coupling is the size of eQVzz/h, for the isotope's tabulated quadrupole moment Q (Stone, IAEA, INDC(NDS)-0833, 2021). A site's number counts its element's sites in the structure's order.", "Spin–orbit coupling is left out, which can move the gradients at and beside In. In our tests it moved some heavy elements' by next to nothing, and Bi's in Bi₂Se₃ by over half.", "At Pd1, Pd2, Pd3 and Pd4, a coarser mesh of k-points may change the gradient by up to a quarter, or by 0.04 × 10²¹ V/m² where it is small."], "caution": "Some of these results are doubtful; see the notes after them.", "values": {"sites": {"Sc": {"Vzz_1e21_V_per_m2": 0.0}, "Pd1": {"Vzz_1e21_V_per_m2": -4.98, "asymmetry": 0.0, "isotope": "105Pd", "quadrupole_coupling_size_MHz": 79.4, "highest_NQR_line_MHz": 23.8}, "Pd2": {"Vzz_1e21_V_per_m2": -8.51, "asymmetry": 0.2, "isotope": "105Pd", "quadrupole_coupling_size_MHz": 136, "highest_NQR_line_MHz": 40.4}, "Pd3": {"Vzz_1e21_V_per_m2": -8.82, "asymmetry": 0.0, "isotope": "105Pd", "quadrupole_coupling_size_MHz": 141, "highest_NQR_line_MHz": 42.2}, "Pd4": {"Vzz_1e21_V_per_m2": -6.34, "asymmetry": 0.1, "isotope": "105Pd", "quadrupole_coupling_size_MHz": 101, "highest_NQR_line_MHz": 30.3}, "In": {"Vzz_1e21_V_per_m2": 0.25, "asymmetry": 0.0, "Vzz_axis": "along c", "isotope": "115In", "quadrupole_coupling_size_MHz": 4.66, "highest_NQR_line_MHz": 0.777}}}, "structure": {"cell": {"a": 3.981, "c": 11.961}, "sites": [["Sc", "2g", 0, 0, 0.333], ["Pd", "1c", 0.5, 0.5, 0], ["Pd", "2e", 0, 0.5, 0.5], ["Pd", "2h", 0.5, 0.5, 0.3351], ["Pd", "4i", 0, 0.5, 0.1692], ["In", "1a", 0, 0, 0]], "relaxed_in": "r²SCAN", "starting_structure": "a calculated one from the Alexandria database"}, "ground_state": {"method": "r²SCAN", "program": "our DFT code", "energy_above_hull_meV_per_atom": 3, "magnetic_order": "none"}, "notes_on_the_results": {"notes": ["By Löwdin's projections, In's p orbital along the axis of Vzz holds 0.69 electrons, and the two across it 0.65 each on average. These counts move charge from anions to cations, so they compare only between sites with like neighbours, and to about 0.03 electron. In our tests an imbalance of under 0.2 electron followed the gradient poorly.", "At Sc, Vzz is under 0.005 in size, and is counted as zero.", "The gradient at Pd1, Pd2, Pd3 and Pd4 is what is left of large parts that cancel. In our repeats of gradients over 0.3 × 10²¹ V/m² that passed our other checks, our DFT code's and VASP's sizes differed by over a quarter at 3 of 36 sites of Pd and 12 of 55 of Pt."]}, "run_times": {"this_property": ["Our DFT code, r²SCAN single point with electric field gradients (12 atoms, 972 k-points): 17 s on 16 vCPUs (AMD EPYC).", "Our DFT code, r²SCAN single point with electric field gradients (12 atoms, 486 k-points): 23 s on 4 vCPUs (AMD EPYC).", "Our DFT code, r²SCAN single point (12 atoms, 486 k-points): 27 s on 4 vCPUs (AMD EPYC).", "Together these used 7.9 vCPU-minutes."]}}